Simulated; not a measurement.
{"formula": "WO2Cl2", "space_group": "Pmc2_1", "property": "point defect", "of": {"defect": "interstitial W"}, "method": {"name": "HSE06 supercell at one k-point, with the atoms held where r²SCAN+rVV10 left them after a search in PBEsol, and corrected for its size", "program": "VASP 6.6.1, with our DFT code for the band gap and the permittivities, and pydefect 0.10.1 for the correction"}, "notes": ["Charges from +6 to +2 were calculated, in a supercell of 50 atoms whose images lie 10.9 Å apart. There, at one mean-value k-point, away from Γ, VASP relaxed 17 defect structures with PBEsol, and then, with r²SCAN+rVV10, the best at each charge that the defect held. A relaxation stops, often at its first step in the second functional, once it is predicted to gain under 4 meV more in the first or 8 meV in the second, and that gain is counted. One that runs out of steps may have up to 50 meV left. The size correction (after Kumagai and Oba) uses a static permittivity of 3.9 to 8.9 by axis.", "Only its likeliest places were calculated, so a lower one may have been missed.", "The remaining notes are on the crystal's structure and ground state.", "The gap in r²SCAN+rVV10 is typically 20 to 30% too narrow, by our tests."], "caution": "Some of these results are doubtful; see the notes after them.", "structure": {"cell": {"a": 7.978, "b": 3.865, "c": 7.623}, "sites": [["W", "2a", 0, 0.0554, 0], ["O", "2a", 0, 0.0071, 0.2308], ["O", "2a", 0, 0.4925, 0.483], ["Cl", "4c", 0.2838, 0.0165, 0.4664]], "relaxed_in": "r²SCAN+rVV10", "starting_structure": "a calculated one from the Materials Project"}, "values": {"stable_charges": null, "transition_levels": null}, "ground_state": {"method": "r²SCAN+rVV10", "program": "our DFT code", "energy_above_hull_meV_per_atom": 17, "magnetic_order": "none"}, "notes_on_the_results": {"notes": ["VASP then ran HSE06 on six of the defect's structures and on the perfect cell, with the atoms held. Those are the states that were stable in r²SCAN or might become so, with any other spin that lay lowest in PBEsol but that neither of the two could hold, and the hybrid hasn't tested any other charge. The valence-band top is the perfect cell's highest level, moved by r²SCAN's step from its k-point to the true top, and the gap of 3.2 eV is HSE06's by our DFT code. These values leave out spin–orbit coupling, which narrows the ground state's gap by 0.07 eV.", "Its levels in HSE06 aren't settled, since not every run finished soundly.", "Counting from the valence-band top, the study from r²SCAN+rVV10's energies, in the same gap, has (+5/+4) unsettled at 0.91 eV; (+4/+3) at 1.39 eV; (+3/+2) at 2.57 eV; (+2/+1) not settled; (+1/0) not settled. That study's energy at a charge of +5 isn't plain r²SCAN's, whose self-interaction tends to spread a carrier. The trapped electron's energy is taken from its orbital, as calculated in the same structure without that carrier. Not all of that study's levels are settled.", "These further numbers aren't settled. By HSE06's own states, at +6, +5, +4 and +3, (+6/+5) lies 0.04 eV above the valence-band top, (+5/+4) lies 0.71 eV above the valence-band top and (+4/+3) lies 1.36 eV above the valence-band top.", "The remaining notes are on the crystal's structure and ground state.", "The crystal lies 17 meV per atom above another structure of this formula, one from our own calculations in space group Cc."], "on_the_method": {"known_error": "This sort of defect wasn't checked systematically, but donors' levels deeper than 0.1 eV were 0.3 eV from measured ones on average, and anion vacancies' 0.5 eV."}}, "run_times": {"this_property": ["Our DFT code, r²SCAN single point, 2 runs (10 atoms): 11 s (40 k-points) and 18 s (160 k-points) on 4 vCPUs (AMD EPYC).", "Our DFT code, r²SCAN single point with band energies, 2 runs (10 atoms, 40 k-points): 12 s (bands at 20 k-points) and 24 s (bands at 69 k-points) on 4 vCPUs (AMD EPYC).", "Our DFT code, HSE06 single point with band energies (10 atoms, 54 k-points, bands at 4 k-points): 63 s on 16 vCPUs (AMD EPYC).", "Our DFT code, r²SCAN single point with band energies (10 atoms, 108 k-points, bands at 4 k-points): 10 s on 4 vCPUs (AMD EPYC).", "Our DFT code, r²SCAN DFPT Γ-point phonons, permittivity and Born charges with their ground state (10 atoms, 72 k-points, further k-points of its own for the field's response): 33 s on 16 vCPUs (AMD EPYC).", "pydefect, finite-size charge corrections, 31 runs: 2 to 3 s each on 4 vCPUs, summing to 77 s.", "Its runs, timed or not, include those on the perfect crystal, and the semilocal search for the defect's structures."]}}